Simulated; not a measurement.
{"formula": "CoIn2SnO6", "space_group": "R3", "property": "relaxed structure and formation energy", "method": {"name": "r²SCAN+U (U = 2.3 eV on Co)", "program": "dft", "known_error": "On oxides and halides with a U in our tests, it missed measured formation enthalpies by 0.03 eV per atom and volumes by 1% on average. Its competing phases and elements may have used one too. Put on one zero, their energies agreed within 0.13 meV per atom in nine of ten, but about one magnetic run in fifty ended in another state."}, "notes": ["A learned potential took the relaxation's first steps, and DFT finished it. No distortion of lower symmetry was looked for, except any that an order of spins or orbitals brings, so the crystal may be unstable against one.", "The values with spin–orbit coupling rest on a further run, with no atom moved and the spins started along c. All the others leave it out.", "The hull is built from a list of measured and predicted phases of these elements, in the same method. Most of those were relaxed by a learned potential and then loosely by DFT, which in a few left the potential's cell as it was.", "The energies of the metals with a U, and of O₂, F₂ and Cl₂, each have a shift that is fitted to measured formation enthalpies.", "A label such as In1 counts that element's sites, in the structure's order.", "Our list of phases has no other structure of this formula, so none was compared.", "Its gap is called direct or indirect in the zone of the magnetic cell, which is twice as large as the crystal's primitive cell and folds its bands.", "In our tests on oxides, the gap in r²SCAN with a U missed measured ones by 0.5 eV on average, and was about as often too wide as too narrow.", "r²SCAN+U can choose the wrong magnetic order, or give one to a crystal that really has none."], "caution": "Some of these results are doubtful; see the notes after them.", "values": {"formation_energy_eV_per_atom": -1.781, "energy_above_hull_meV_per_atom": 26, "band_gap_eV": 1.42, "gap_is_direct": true, "least_direct_gap_eV": 1.42, "density_g_per_cm3": 6.93, "volume_Å3_per_atom": 12.05, "magnetic_order": "antiferromagnetic", "kind_of_order_is_decided_in_this_method": true, "net_moment_μB_per_formula_unit": 0.0, "formation_energy_with_spin_orbit_eV_per_atom": -1.777, "band_gap_with_spin_orbit_eV": 1.42, "dimensions_of_bonding": 3, "is_polar": true, "nearest_neighbours_Å": {"Sn–O": 2.04, "Co–O": 2.07, "In–O": 2.12}, "neighbours": {"Co": "6 O (3 at 2.07 and 3 at 2.25 Å) [CoO₆ octahedron, angles 78 to 103°]", "In1": "6 O (3 at 2.12 and 3 at 2.26 Å) [InO₆ octahedron, angles 78 to 107°]", "In2": "6 O (3 at 2.13 and 3 at 2.26 Å) [InO₆ octahedron, angles 75 to 107°]", "Sn": "6 O (3 at 2.04 and 3 at 2.13 Å) [SnO₆ octahedron, angles 81 to 100°]", "O1": "1 Co at 2.07 Å, 2 In at 2.12 and 2.26 Å and 1 Sn at 2.13 Å", "O2": "1 Sn at 2.04 Å, 2 In at 2.13 and 2.26 Å and 1 Co at 2.25 Å"}, "shortest_distances_of_other_pairs_Å": {"In–Sn": 3.02, "Co–In": 3.1, "Co–Sn": 3.87, "In–In": 3.91}, "lowest_mixture_of_other_formulas": [{"formula": "In2O3", "space_group": "Ia-3", "share_of_atoms": 0.5, "formation_energy_eV_per_atom": -1.94, "structure_is_from": "the Materials Project"}, {"formula": "SnO2", "space_group": "P4_2/mnm", "share_of_atoms": 0.3, "formation_energy_eV_per_atom": -1.968, "structure_is_from": "the Materials Project"}, {"formula": "CoO", "space_group": "P6_3mc", "share_of_atoms": 0.2, "formation_energy_eV_per_atom": -1.233, "structure_is_from": "the Materials Project"}], "energy_above_that_mixture_meV_per_atom": 26}, "structure": {"cell": {"a": 5.403, "c": 14.301}, "sites": [["Co", "3a", 0, 0, 0], ["In", "3a", 0, 0, 0.2167], ["In", "3a", 0, 0, 0.718], ["Sn", "3a", 0, 0, 0.5067], ["O", "9b", 0.012, 0.7123, 0.6056], ["O", "9b", 0.0205, 0.3131, 0.1075]], "relaxed_in": "r²SCAN+U (U = 2.3 eV on Co)", "before_relaxation": {"source": "a calculated one from the Alexandria database", "space_group": "R3", "cell": {"a": 5.466, "c": 14.491}, "sites": [["Co", "3a", 0, 0, 0], ["In", "3a", 0, 0, 0.2164], ["In", "3a", 0, 0, 0.7171], ["Sn", "3a", 0, 0, 0.5058], ["O", "9b", 0.0143, 0.7124, 0.6048], ["O", "9b", 0.0205, 0.3116, 0.1063]]}}, "notes_on_the_results": {"notes": ["Through its 6 O, Co shares a face with 1 In, edges with 3 In, and corners with 3 In and 6 Sn. Through its 6 O, In1 shares a face with 1 Co, edges with 3 Sn, and corners with 3 Co and 6 In (In–O–In 126 to 128°). Through its 6 O, In2 shares a face with 1 Sn, edges with 3 Co, and corners with 6 In (In–O–In 126 to 128°) and 3 Sn. Through its 6 O, Sn shares a face with 1 In, edges with 3 In, and corners with 6 Co and 3 In.", "The formation energy is relative to Co's fitted energy, tetragonal In, grey Sn and O₂'s fitted energy.", "The CoO in the mixture lies 4 meV per atom below its usual form, which is in space group Fm-3m (COD 1533087).", "Occupations of the d shells' natural orbitals, out of 1 for each spin, with U = 2.3 eV on Co: Co, majority 1.00 × 3, 0.99 × 2 and minority 0.99 × 2, 0.11 × 2, 0.03.", "The electrons with a U may settle in several states, and this is the lowest that a search found in this cell."]}, "run_times": {"relaxation_and_ground_state": ["The learned potential PET-OMat, first guess at the structure, which DFT may not use (10 atoms): 9 s on 4 vCPUs (AMD EPYC).", "r²SCAN+U single point, 11 runs: from 5 s (10 atoms, 98 k-points, light settings) to 33 s (10 atoms, 7×7×7 k-mesh, spin-polarised) on 4 vCPUs (AMD EPYC), summing to 2.9 min.", "r²SCAN+U single point, 4 runs (spin-polarised): from 13 s (20 atoms, 54 k-points, light settings) to 32 s (20 atoms, 200 k-points) on 16 vCPUs (AMD EPYC), summing to 74 s.", "r²SCAN+U search for the lowest filling of the orbitals, 2 runs (spin-polarised, light settings): 17 s (20 atoms, 12 k-points) and 29 s (10 atoms, 25 k-points) on 4 vCPUs (AMD EPYC).", "r²SCAN+U relaxation (10 atoms, 98 k-points, spin-polarised, 5 steps): 10 s on 16 vCPUs (AMD EPYC).", "r²SCAN+U single point with band energies, 3 runs (20 atoms, spin-polarised): from 12 s (24 k-points, bands at 12 k-points) to 72 s (200 k-points, bands at 150 k-points) on 16 vCPUs (AMD EPYC), summing to 2.1 min.", "r²SCAN+U+SOC single point with band energies (20 atoms, 24 k-points, bands at 12 k-points): 82 s on 16 vCPUs (AMD EPYC).", "Together these used 94 vCPU-minutes."]}}